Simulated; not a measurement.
{"step": "Mo(N(CH3)2)2* → Mo(CH3NCH2)(N(CH3)2)* + H*", "face": "tetragonal MoSi₂(110)", "about": "Part of a network of reactions for the thermal atomic layer deposition of MoSi2 on itself. The slab was cut from the crystal at rev-vdW-DF2's lattice (a = 3.215, c = 7.867 Å), and is 6.8 Å thick, with its lowest 50% of atoms held and Mo and Si outermost. In rev-vdW-DF2 its surface energy is 8% above that of the lowest face that was tried, (112), at chemical potentials midway between those of the film's equilibria with its two neighbouring solids. In rev-vdW-DF2's tests of this slab with Cl, CO and an adatom, a finer k-mesh than the energies' moved an energy of adsorption by up to 0.005 eV (0.2%), a wider cell (where the site was the same) by 0.007 eV (0.3%), and more held layers by 0.04 eV (2.1%), where the percentages are of those energies' mean size. The film is taken to be this form of the crystal, though it may grow in another, or be amorphous.", "method": "Plane-wave PAW DFT in our DFT code. rev-vdW-DF2 made the structures and vibrations, from starts that learned potentials proposed, and r²SCAN+rVV10, optB88-vdW and RPBE are single points on those structures. optB88-vdW is close kin to rev-vdW-DF2, so their agreement shows little, and RPBE has no dispersion, so it binds large fragments too weakly. A star marks what is adsorbed. Each fragment is alone in its cell on a clean face, where a film that grows is crowded and rough. Energies are electronic, with no zero-point energy unless they say so. The slab is Mo28Si56, with its lowest 42 atoms held, in a cell of 1.25 nm² by 25 Å, with a dipole correction. Its k-mesh is 2×2 shifted for structures and 3×3 for energies, which are extrapolated from a Gaussian smearing of 0.2 eV. Each energy had a search for lower electronic states. rev-vdW-DF2's also tested for a magnet, and the other methods have spin only where it found one. Wavenumbers are with the slab held still, so by the reduced mass the stretch of a bond to one of its atoms is too low, by up to about half where that atom is much the lighter. Reactants and products are each at their lowest found, and apart, from runs that aren't among those timed here. Atoms count as bonded within 1.22 times the sum of their covalent radii plus 0.1 Å, and hollows of different stacking aren't told apart.", "search": "The learned potential PET-MAD began 18 scans and 40 guesses with the bonds half made, and refined the lowest, which it also tried at 24 other places. Another learned potential climbed from 32 copies of the lowest tops. DFT tried 1 of the lowest paths, and a lower one may exist. Moves between sites and conformers are taken to be faster than the step. One calculator jumped between all these structures, which is the likely cause of any warning on its trajectory's energy.", "known_errors": ["Against 15 barriers of small molecules on Ru, Rh, Ir and NiAl, derived from measurements (three are those of functionals that match molecular beams, one of them RPBE), the mean absolute error was 0.41 eV (46% of the mean size) in rev-vdW-DF2, 0.50 (55%) in r²SCAN+rVV10, 0.35 (39%) in optB88-vdW and 0.16 (18%) in RPBE. On average rev-vdW-DF2 put the 7 from the gas 0.56 eV (77%) too low, the 5 splittings on the surface 0.29 eV (31%) too low and the 3 recombinations 0.28 eV (22%) too high. In rev-vdW-DF2, 29 differences between them of over 0.2 eV (0.87 on average) were 58% off, and 86% had the right sign. So rev-vdW-DF2 missed our pass mark (0.2 eV and 25%, with differences under 50% off and 85% right in sign). RPBE met it. Trends between faces are barely tested. No measured case had a halogen, a precursor or a large ligand, or was on Mo or a silicide.", "In all 26 whole reactions that were checked against tabulated enthalpies (of metal halides, carbonyls and RuO₄), all four methods put the way from the gaseous precursor to the film too far uphill, by a mean 1.6 to 1.9 eV a molecule (47% to 57% of the mean size). Their spread doesn't show this error, and how it's shared among the steps is unknown.", "A random 162 steps were searched again on PET-MAD alone, about three times as hard and from another seed. In rev-vdW-DF2 its top was over 0.1 eV lower (about 14% of a typical barrier) in 24, and that much higher in 11. Only 10 of the lower ones were converged saddles that lead to the products, and those were at most 0.5 eV lower.", "As a test of the program alone, VASP made r²SCAN+rVV10 single points on the same structures for 1099 steps of smaller fragments without spin. Its barriers differed from our DFT code's by a mean 0.004 eV (0.6% of their mean size), and by at most 0.03."], "outcome": "The top is a saddle that was converged on DFT's forces, with a negative curvature along its mode. DFT relaxations from its two sides gave the structures before and after it. Those could stop at 0.05 eV/Å, so either may be a shelf and no true minimum.", "top_above_the_reactants_eV": {"rev-vdW-DF2": 0.63, "r²SCAN+rVV10": 0.65, "optB88-vdW": 0.69, "RPBE": 0.73, "range": "0.10 eV, 15% of their mean size (0.06 eV without RPBE)"}, "reaction_energy_eV": {"rev-vdW-DF2": 0.01, "r²SCAN+rVV10": 0.03, "optB88-vdW": 0.08, "RPBE": 0.15, "range": "0.14 eV, of values near zero (0.07 eV without RPBE)", "signs": "too near zero to tell"}, "rates": {"about": "By transition-state theory, at kT/h over the highest in free energy of the top and the two sides, with no tunnelling, diffusion or count of equivalent paths. Where two fragments meet, a constant is per site, and is to be multiplied by both coverages. The adsorbate's atoms vibrate harmonically on a rigid slab, with imaginary modes and those under 50 cm⁻¹ raised to that, which understates the entropy of what is loosely bound.", "°C": [200, 300, 400], "forward": {"rev-vdW-DF2_zero_point_change_to_the_top_eV": -0.12, "rev-vdW-DF2_prefactor_over_the_top_at_300_°C_per_s": "2.5e+12", "log10_rate_constant_per_s": {"rev-vdW-DF2": [6.9, 7.9, 8.6], "r²SCAN+rVV10": [6.7, 7.7, 8.5], "optB88-vdW": [6.3, 7.4, 8.2], "RPBE": [5.9, 7.1, 7.9], "range": [1.0, 0.8, 0.7], "range_without_RPBE": [0.6, 0.5, 0.4]}}, "backward": {"rev-vdW-DF2_zero_point_change_to_the_top_eV": 0.05, "rev-vdW-DF2_prefactor_over_the_top_at_300_°C_per_s": "5.2e+12", "log10_rate_constant_per_s": {"rev-vdW-DF2": [5.6, 6.8, 7.7], "r²SCAN+rVV10": [5.6, 6.8, 7.7], "optB88-vdW": [5.7, 6.9, 7.8], "RPBE": [6.0, 7.2, 8.0], "range": [0.4, 0.4, 0.3], "range_without_RPBE": [0.1, 0.1, 0.1]}}}, "in_rev-vdW-DF2": {"apart": {"Mo(N(CH3)2)2*": "Mo to 2 Mo and 2 Si; N to 1 Mo (×2)", "Mo(CH3NCH2)(N(CH3)2)*": "Mo to 2 Mo and 2 Si; N to 1 Mo (×2)", "H*": "H to 1 Mo"}, "along_the_path": {"before": {"eV_against_the_top_on_the_structures_mesh": -0.45, "parting_C2–H5_Å": 1.14, "bonded": "Mo to 2 Mo and 2 Si; N to 1 Mo (×2)"}, "top": {"eV_against_the_top_on_the_structures_mesh": 0.0, "parting_C2–H5_Å": 1.63, "bonded": "Mo to 2 Mo and 2 Si; N to 1 Mo (×2)"}, "after": {"eV_against_the_top_on_the_structures_mesh": -0.45, "parting_C2–H5_Å": 2.48, "bonded": "Mo to 2 Mo and 2 Si; N to 1 Mo (×2)"}}, "at_the_top": {"bonds_to_the_slab_Å": {"Mo1–Si(s)": [2.33, 2.42], "Mo1–Mo(s)": [2.89, 2.94], "N6–Mo(s)": [2.2], "N15–Mo(s)": [2.24]}, "own_bonds_Å": {"Mo1–C2": 2.31, "Mo1–H5": 1.8, "Mo1–N6": 2.19, "C2–N6": 1.39, "N6–C7": 1.48, "Mo1–N15": 2.13, "C11–N15": 1.47, "N15–C16": 1.48}, "bader_charge_e": -0.44, "bader_charges_e": {"Mo1": 0.68, "C2": 0.3, "N6": -1.12, "C7": 0.3, "C11": 0.31, "N15": -1.09, "C16": 0.3}, "work_function_eV": {"clean": 4.45, "with_it": 3.76}, "d_band_centre_of_the_bonded_atoms_when_clean_eV": -0.11, "largest_move_of_a_slab_atom_Å": 0.21, "wavenumbers_cm-1": "821i 71 76 89 126 132 166 173 200 222 243 251 270 278 293 305 375 466 494 509 523 607 815 907 931 1001 1045 1060 1075 1092 1099 1115 1183 1187 1224 1374 1383 1398 1412 1423 1424 1428 1432 1438 1449 1654 2865 2871 2898 2915 2919 2953 2958 2985 3007 3016 3033", "structure_Å": "Mo1 0.00 0.00 1.86; C2 1.28 1.58 2.97; H3 0.99 2.52 2.48; H4 1.56 1.70 4.02; H5 0.02 0.71 3.52; N6 2.04 0.69 2.23; C7 2.93 -0.14 3.07; H8 3.15 -1.09 2.58; H9 3.88 0.40 3.23; H10 2.47 -0.33 4.05; C11 -2.90 -0.20 3.03; H12 -2.59 -0.11 4.09; H13 -3.87 -0.73 3.00; H14 -3.04 0.81 2.62; N15 -1.87 -0.94 2.27; C16 -1.63 -2.20 3.00; H17 -2.54 -2.83 3.01; H18 -0.83 -2.78 2.53; H19 -1.35 -1.99 4.05; Si(s) -0.39 1.35 0.01; Si(s) 0.56 -1.54 0.08; Mo(s) -2.05 -0.90 0.04; Mo(s) 2.20 0.68 0.03"}}, "run_times": ["a search for a fragment's poses with the learned potential PET-MAD (103 atoms): 1,466 s on 16 vCPUs (Intel Xeon).", "a search for a step's saddles with the learned potential PET-MAD (103 atoms): 1,496 s on 16 vCPUs (AMD EPYC).", "rev-vdW-DF2 search for a saddle and its ends in our DFT code, with the learned potential PET-MAD choosing the steps (103 atoms): 510 s on 16 vCPUs (AMD EPYC).", "rev-vdW-DF2 relaxation of a slab in our DFT code (84 atoms): 23 s on 16 vCPUs (AMD EPYC).", "rev-vdW-DF2 single point on a slab in our DFT code, with a search for lower electronic states, 3 runs (84 to 103 atoms): 23 to 374 s each on 16 vCPUs (AMD EPYC).", "r²SCAN+rVV10 single point on a slab in our DFT code, with a search for lower electronic states, 2 runs (84 to 103 atoms): 89 to 177 s each on 16 vCPUs (AMD EPYC).", "optB88-vdW single point on a slab in our DFT code, with a search for lower electronic states, 2 runs (84 to 103 atoms): 34 to 41 s each on 16 vCPUs (AMD EPYC).", "RPBE single point on a slab in our DFT code, with a search for lower electronic states, 2 runs (84 to 103 atoms): 37 to 44 s each on 16 vCPUs (AMD EPYC).", "searches for saddles and their ends with a learned potential, and not DFT (103 atoms): 32 s on one shared H100.", "rev-vdW-DF2 force constants of an adsorbate by finite differences in our DFT code, 4 runs (103 atoms): 590 to 1,083 s each on 16 vCPUs (AMD EPYC, Intel Xeon)."]}